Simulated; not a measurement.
{"formula": "Be3Mn4Si3O12S", "space_group": "P-43n", "property": "relaxed structure and ground state", "method": {"name": "vdW-DF3-opt2", "program": "VASP 6.6.1", "in_general": "The crystal is relaxed with density functional theory in VASP, a plane-wave PAW code, using vdW-DF3-opt2, a nonlocal van der Waals functional, with spin. DFT starts from a learned potential's guess (PET-MAD or PET-OMat) where that lies near the starting structure, and from the starting structure too where the guess goes far. A few collinear magnetic orders are tried wherever a moment survives, and the relaxation keeps the starting symmetry unless such an order lowers it. All this is at 0 K, for perfectly ordered crystals, without zero-point energy, spin–orbit coupling or a Hubbard U. VASP gives the energies, forces and stresses, and our own optimiser moves the atoms and the cell, with the stress corrected for the finite cutoff.", "caveats": ["This functional's exchange is a GGA's, which makes a magnetic insulator's gap far too narrow, or closes it. In our test rev-vdW-DF2 gave NiCl₂ 1.0 eV, where HSE06 gave 4.2."]}, "notes": ["This functional's exchange is a GGA's, which makes a magnetic insulator's gap far too narrow, or closes it. In our test rev-vdW-DF2 gave NiCl₂ 1.0 eV, where HSE06 gave 4.2."], "values": {"volume_Å3_per_atom": 12.22, "density_g_per_cm3": 3.28, "formation_energy_eV_per_atom": -2.376, "band_gap_eV": 2.43, "least_direct_gap_eV": 2.47, "magnetic_order": "antiferromagnetic", "net_spin_moment_μB_per_formula_unit": 0.0, "largest_atomic_spin_moment_μB": 3.9}, "structure": {"cell": {"a": 8.252}, "sites": [["Be", "6c", 0.25, 0.5, 0], ["Mn", "8e", 0.1663, 0.1663, 0.1663], ["Si", "6d", 0.25, 0, 0.5], ["O", "24i", 0.0882, 0.3602, 0.6393], ["S", "2a", 0, 0, 0]], "relaxed_in": "vdW-DF3-opt2", "starting_structure": "a calculated one from the Materials Project", "before_relaxation": {"space_group": "P-43n", "cell": {"a": 8.387}, "sites": [["Be", "6c", 0.25, 0.5, 0], ["Mn", "8e", 0.1713, 0.1713, 0.1713], ["Si", "6d", 0.25, 0, 0.5], ["O", "24i", 0.0818, 0.3583, 0.6416], ["S", "2a", 0, 0, 0]]}}, "notes_on_the_results": {"notes": ["Relaxed Be₃Mn₄Si₃O₁₂S: space group P-43n, 46 atoms in the primitive cell, 12.22 Å³ per atom, 3.28 g/cm³", "Neighbours: Be has 4 O at 1.64 Å [BeO₄ tetrahedron]. Mn has 3 O at 2.05 Å and 1 S at 2.38 Å [MnO₃S tetrahedron, angles 102 to 116°]. Si has 4 O at 1.64 Å [SiO₄ tetrahedron]. O has 1 Be at 1.64 Å, 1 Si at 1.64 Å and 1 Mn at 2.05 Å. S has 4 Mn at 2.38 Å. The shortest Be–Si distance is 2.92 Å, Be–Mn 3.15 Å, Mn–Si 3.15 Å and Mn–Mn 3.88 Å.", "Formation energy: −2.376 eV per atom, from hcp Be (space group P6_3/mmc), antiferromagnetic fcc Mn (space group Fm-3m, not its usual form), Si (space group Fd-3m), O₂ molecules and orthorhombic S₈ (space group Fddd).", "Magnetism: antiferromagnetic, with no net moment. Spins are opposed in 2/3 of the Mn–Mn pairs at 3.88 Å and in 2/3 at 4.56 Å. The spins form alternating (100) layers, 1.4 to 2.7 Å apart. The moments within atomic spheres, whose radii are about 0.4 of each atom's shortest bond and so grow with it, are Mn ±3.90, O ±0.04 μB. A doubled cell would be over our limit of 80 atoms, so spins that are one cell apart were parallel in every start.", "This is the lowest state found from four collinear starts. On the structure relaxed from parallel spins, rougher runs with fewer k-points give the states these energies in meV per Mn, by the share of Mn–Mn pairs that are opposed: this order (2/3 at 3.96 Å and 2/3 at 4.56 Å), −60; 2/3 at 3.96 Å and 1/3 at 4.56 Å, −58; none at 3.96 Å and all at 4.56 Å, −4.4; parallel, 0. With each relaxed and with the full k-points, this state lies 66 meV per Mn below parallel spins.", "Band gap (vdW-DF3-opt2): 2.43 eV, indirect, from M to Γ. The least direct gap is 2.47 eV, at Γ."]}, "run_times": {"this_calculation": ["The learned potential PET-OMat, first guess at the structure, which DFT may not use (46 atoms): 10 s on 4 vCPUs (Intel Xeon).", "VASP, vdW-DF3-opt2 single point, 8 runs (46 atoms, spin-polarised): from 2.4 min (3×3×3 k-mesh, light settings) to 10 min (36 k-points) on 32 vCPUs, summing to 35 min.", "The learned potential PET-OMat, finite-difference Hessian to precondition DFT's relaxation, 2 runs (46 atoms): 10 s each on 4 vCPUs (Intel Xeon).", "VASP, vdW-DF3-opt2 relaxation, 2 runs (46 atoms, 3×3×3 k-mesh, spin-polarised, 4 steps): 14 min each on 32 vCPUs (AMD EPYC).", "VASP, vdW-DF3-opt2 single point with band energies (46 atoms, 36 k-points, bands at 112 k-points, spin-polarised): 1.7 h on 32 vCPUs (AMD EPYC).", "Together these used 88 vCPU-hours."]}}